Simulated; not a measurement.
{"formula": "BaAc2H8", "space_group": "Immm", "property": "Bader charges", "method": {"name": "r²SCAN, with Bader's analysis of the density", "program": "our DFT code", "known_error": "In our tests on over 100 crystals, our DFT code's and VASP's mean charges of an element differed by 0.01 e in the median, and by about 0.3 e at most, in perchlorates, where our DFT code's match a calculation with all the electrons."}, "notes": ["Sites are numbered by element in the order of the structure's list, and are given only where an element's atoms differ by 0.05 e or more.", "A Bader charge is not an oxidation state: in a salt it's usually smaller, and in an alloy it also counts how the atoms share the space.", "Our own script averages the atoms' charges, and gives any maximum of the density on a bond between two like atoms of a non-metal or metalloid to those atoms.", "The values leave out spin–orbit coupling.", "The remaining notes are on the crystal's structure and ground state.", "The gap in r²SCAN is typically 20 to 30% too narrow, by our tests."], "values": {"mean_charges_e": {"Ba": 1.43, "Ac": 2.02, "H": -0.68}, "charges_of_unlike_sites_e": {"H1": -0.7, "H2": -0.65, "H3": -0.69}, "mean_basin_volumes_Å3": {"Ba": 25.6, "Ac": 24.0, "H": 10.5}}, "structure": {"cell": {"a": 4.181, "b": 6.014, "c": 12.553}, "sites": [["Ba", "2a", 0, 0, 0], ["Ac", "4i", 0, 0, 0.3206], ["H", "4h", 0, 0.2055, 0.5], ["H", "4j", 0.5, 0, 0.1764], ["H", "8l", 0, 0.2751, 0.1614]], "relaxed_in": "r²SCAN", "starting_structure": "a calculated one from the Alexandria database"}, "ground_state": {"method": "r²SCAN", "program": "our DFT code", "energy_above_hull_meV_per_atom": 0, "magnetic_order": "none"}, "run_times": {"this_property": ["Our DFT code, r²SCAN single point with Bader charges (11 atoms, 243 k-points): 7 s on 4 vCPUs (AMD EPYC)."]}}